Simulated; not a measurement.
{"formula": "BaYPd2In4", "space_group": "Amm2", "property": "optical response and colour of a metal", "method": {"name": "r²SCAN", "program": "dft", "known_error": "In our tests on 21 metals, its reflectance near 633 nm missed the measured one by 4 percentage points in the median, but by 19 to 28 in copper, TiN and AuAl₂, and in an earlier test by 38 in VN."}, "notes": ["The spectrum is that of independent particles, without local fields or spin–orbit coupling. The free electrons' damping isn't calculated, but taken as 0.1 eV. The transitions between bands are smeared by 0.1 eV, and their lifetimes, which would smooth peaks and dips, are left out.", "A reflectance is a flat surface's at normal incidence, and the colour is that of its mirror reflection in daylight. They and ε are means over polarisations. The film is free-standing and has that mean ε, and the sunlight is AM1.5G. The sphere is far smaller than the wavelength, and a value for a range is a mean over photon energy. The dip is the lowest clear local minimum from 390 to 750 nm, and its place is only rough.", "The lowest plasmon is taken as the first energy at which ε₁ rises through zero with an ε₂ under 2, or under 5 if that zero is sharp. The strongest peak of energy loss can lie far higher. Over 8 eV ε₁ often grazes zero, so the plasmon can be many eV wide, and another zero could have counted. Its energy hasn't been tested against measurement."], "values": {"unscreened_plasma_energy_of_free_electrons_eV": 3.24, "least_unscreened_plasma_energy_over_polarisations_eV": 3.04, "polarisation_of_plasmon_and_onset": "along b", "lowest_plasmon_eV": 11.37, "interband_onset_eV": null, "reflectance_percent": {"450 nm": 57, "550 nm": 57, "633 nm": 54, "650 nm": 53}, "permittivity_at_633_nm": {"ε1": 2.0, "ε2": 23}, "dip_in_reflectance": {"wavelength_nm": 670, "reflectance_percent": 53}, "interband_ε2": {"0.5 eV": 68, "0.75 eV": 45, "1 eV": 27, "1.25 eV": 26, "1.5 eV": 23, "2 eV": 23, "3 eV": 13, "5 eV": 5.9}, "colour_CIELAB": {"L*": 79, "a*": 0, "b*": -1, "C*": 1}, "sunlight_absorbed_by_an_opaque_piece_percent": 42, "daylight_through_a_10_nm_film_percent": 22, "width_of_hyperbolic_range_eV": 0.0, "absorption_of_a_small_sphere_in_water_um2_per_um3": {"400 to 700 nm": 15, "700 to 1350 nm": 5.9}, "mean_interband_ε2_from_800_to_2500_nm": 36}, "structure": {"cell": {"a": 7.912, "b": 4.568, "c": 10.688}, "sites": [["Ba", "2a", 0, 0, 0], ["Y", "2b", 0.5, 0, 0.1351], ["Pd", "2a", 0, 0, 0.2797], ["Pd", "2b", 0.5, 0, 0.8534], ["In", "4c", 0.2094, 0, 0.7119], ["In", "4c", 0.3122, 0, 0.4193]], "relaxed_in": "r²SCAN", "starting_structure": "a calculated one from the Open Quantum Materials Database"}, "ground_state": {"method": "r²SCAN", "program": "dft", "energy_above_hull_meV_per_atom": 76, "magnetic_order": "none"}, "notes_on_the_results": {"notes": ["The free electrons' plasma energy is 3.24 eV (3.0 along a, 3.4 along b and 3.2 along c). The plasmon is given for light polarised along b, where the crystal conducts best. That polarisation's ε₁ first rises through zero at 1.29 eV, but with an ε₂ of 23 that is too damped to count as a plasmon. The lowest zero that is sharp, or has little loss, is the plasmon at 11.37 eV.", "For light polarised along b, the ε₂ of the transitions between bands is already over 1 at 0.3 eV, the lowest energy that is looked at, so no onset is given. A clear window, in which it stays under 1 just above the plasmon, is looked for only where the plasmon lies under 5 eV.", "At 633 nm, depending on the polarisation, it reflects 51% along a, 53% along b and 58% along c, a contrast of 7 points.", "The absorption of a small sphere of it in water has no strong, clear peak between 0.5 and 5 eV, but rises to 84 μm² per μm³ by 5 eV. The sphere's plasmon needs ε₁ near −3.5 and a small ε₂.", "From 1.99 eV to 2.89 eV, ε₁ is negative for one polarisation and positive for another, and that is the widest of several such stretches. But to count as hyperbolic it has to be larger in size than ε₂ in both, and no such range is 0.05 eV wide. Within that stretch it comes nearest at 2.48 eV, where ε is 3.7 + 15i along a, −2.1 + 16i along b and −9.3 + 19i along c."]}, "run_times": {"this_property": ["r²SCAN single point with independent-particle optics (8 atoms, 288 k-points, 144-point k-mesh for the optics, 131 bands, k·p interpolation between the k-points): 4.8 min on 4 vCPUs (Intel Xeon)."]}}